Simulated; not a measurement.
{"formula": "Ni5As", "space_group": "C2/m", "property": "Bader charges", "method": {"name": "r²SCAN, with Bader's analysis of the density", "program": "our DFT code", "known_error": "In our tests on over 100 crystals, our DFT code's and VASP's mean charges of an element differed by 0.01 e in the median, and by about 0.3 e at most, in perchlorates, where our DFT code's match a calculation with all the electrons."}, "notes": ["A Bader charge is not an oxidation state: in a salt it's usually smaller, and in an alloy it also counts how the atoms share the space.", "Our own script averages the atoms' charges, and gives any maximum of the density on a bond between two like atoms of a non-metal or metalloid to those atoms.", "Electrons between the atoms, as in an electride, count as an atom's unless the density has a maximum there."], "caution": "The crystal's structure or ground state is in some doubt; see the notes after the results.", "structure": {"cell": {"a": 5.042, "b": 6.981, "c": 7.563, "beta": 95}, "sites": [["Ni", "4g", 0, 0.2041, 0], ["Ni", "4i", 0.2552, 0, 0.5104], ["Ni", "4i", 0.3176, 0, 0.8463], ["Ni", "8j", 0.019, 0.2412, 0.6662], ["As", "4i", 0.2396, 0, 0.1942]], "relaxed_in": "r²SCAN", "starting_structure": "a calculated one, made by putting other elements into a structure from the Materials Project or the Crystallography Open Database and relaxing it with the learned potential PET-OMat"}, "values": {"mean_charges_e": {"Ni": 0.02, "As": -0.12}, "mean_basin_volumes_Å3": {"Ni": 10.6, "As": 13.3}}, "ground_state": {"method": "r²SCAN", "program": "our DFT code", "energy_above_hull_meV_per_atom": 63, "magnetic_order": "antiferromagnetic", "kind_of_order_is_decided_in_this_method": false}, "notes_on_the_results": {"notes": ["The remaining notes are on the crystal's structure and ground state.", "The magnetic order is undecided, since the lowest states are too close to rank with confidence. DFT often gives a metal weak moments that the real one lacks, so this one's may not be real."]}, "run_times": {"this_property": ["Our DFT code, r²SCAN single point with Bader charges (24 atoms, 384 k-points, spin-polarised): 96 s on 16 vCPUs (AMD EPYC)."]}}